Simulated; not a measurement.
{"formula": "Ti2Ir3Pt3", "space_group": "Pmmm", "property": "optical response and colour of a metal", "method": {"name": "r²SCAN", "program": "dft", "known_error": "In our tests on 21 metals, its reflectance near 633 nm missed the measured one by 4 percentage points in the median, but by 19 to 28 in copper, TiN and AuAl₂, and in an earlier test by 38 in VN."}, "notes": ["The spectrum is that of independent particles, without local fields or spin–orbit coupling. The free electrons' damping isn't calculated, but taken as 0.1 eV. The transitions between bands are smeared by 0.1 eV, and their lifetimes, which would smooth peaks and dips, are left out.", "A reflectance is a flat surface's at normal incidence, and the colour is that of its mirror reflection in daylight. They and ε are means over polarisations. The film is free-standing and has that mean ε, and the sunlight is AM1.5G. The sphere is far smaller than the wavelength, and a value for a range is a mean over photon energy.", "The lowest plasmon is taken as the first energy at which ε₁ rises through zero with an ε₂ under 2, or under 5 if that zero is sharp."], "structure": {"cell": {"a": 3.878, "b": 3.925, "c": 7.668}, "sites": [["Ti", "2q", 0, 0, 0.2452], ["Ir", "1b", 0.5, 0, 0], ["Ir", "1d", 0.5, 0, 0.5], ["Ir", "1e", 0, 0.5, 0], ["Pt", "1g", 0, 0.5, 0.5], ["Pt", "2t", 0.5, 0.5, 0.2483]], "relaxed_in": "r²SCAN", "starting_structure": "a calculated one from the Alexandria database"}, "values": {"unscreened_plasma_energy_of_free_electrons_eV": 4.92, "least_unscreened_plasma_energy_over_polarisations_eV": 4.3, "polarisation_of_plasmon_and_onset": "along b", "lowest_plasmon_eV": null, "interband_onset_eV": null, "reflectance_percent": {"450 nm": 65, "550 nm": 64, "633 nm": 63, "650 nm": 62}, "permittivity_at_633_nm": {"ε1": 22, "ε2": 47}, "interband_ε2": {"0.5 eV": 18, "0.75 eV": 20, "1 eV": 30, "1.25 eV": 34, "1.5 eV": 27, "2 eV": 48, "3 eV": 38, "5 eV": 7.7}, "colour_CIELAB": {"L*": 84, "a*": 0, "b*": -1, "C*": 1}, "sunlight_absorbed_by_an_opaque_piece_percent": 39, "daylight_through_a_10_nm_film_percent": 8, "width_of_hyperbolic_range_eV": 0.0, "absorption_of_a_small_sphere_in_water_um2_per_um3": {"400 to 700 nm": 5.7, "700 to 1350 nm": 2.7}, "mean_interband_ε2_from_800_to_2500_nm": 26}, "ground_state": {"method": "r²SCAN", "program": "dft", "energy_above_hull_meV_per_atom": 3, "magnetic_order": "none"}, "notes_on_the_results": {"notes": ["The free electrons' plasma energy is 4.92 eV (5.0 along a, 5.4 along b and 4.3 along c). The plasmon is given for light polarised along b, where the crystal conducts best. That polarisation's ε₁ first rises through zero at 0.69 eV, but with an ε₂ of 25 that is too damped to count as a plasmon. That polarisation has no plasmon up to 24 eV.", "Up to 8 eV, the mean ε₂ of the transitions between bands has local peaks of 35 at 1.2 eV and 48 at 2.1 eV. For light polarised along b, the ε₂ of the transitions between bands is already over 1 at 0.3 eV, the lowest energy that is looked at, so no onset is given.", "At 633 nm, depending on the polarisation, it reflects 62% along a, 61% along b and 65% along c, a contrast of 3 points by the unrounded values.", "Between 0.5 and 5 eV, a small sphere of it in water absorbs with its most prominent peak at 0.69 eV, where its cross-section for each volume is 3.1 μm² per μm³ and ε is −3.5 + 23i for the polarisation that absorbs most. By 5 eV that cross-section has risen further, to 55. The sphere's plasmon needs ε₁ near −3.5 and a small ε₂.", "From 2.63 eV to 2.87 eV, ε₁ is negative for one polarisation and positive for another. But to count as hyperbolic it has to be larger in size than ε₂ in both, and no such range is 0.05 eV wide. Within that stretch it comes nearest at 2.73 eV, where ε is −1.1 + 41i along a, 2.8 + 36i along b and −3.7 + 47i along c."]}, "run_times": {"this_property": ["r²SCAN single point with independent-particle optics (8 atoms, 540 k-points, 270-point k-mesh for the optics, 143 bands, k·p interpolation between the k-points): 1.9 min on 4 vCPUs (AMD EPYC)."]}}